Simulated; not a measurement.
{"formula": "ScTa2Ru3", "space_group": "P4/mmm", "property": "optical response and colour of a metal", "method": {"name": "r²SCAN", "program": "dft", "known_error": "In our tests on 21 metals, its reflectance near 633 nm missed the measured one by 4 percentage points in the median, but by 19 to 28 in copper, TiN and AuAl₂, and in an earlier test by 38 in VN."}, "notes": ["The spectrum is that of independent particles, without local fields or spin–orbit coupling. The free electrons' damping isn't calculated, but taken as 0.1 eV. The transitions between bands are smeared by 0.1 eV, and their lifetimes, which would smooth peaks and dips, are left out.", "A reflectance is a flat surface's at normal incidence, and the colour is that of its mirror reflection in daylight. They and ε are means over polarisations. The film is free-standing and has that mean ε, and the sunlight is AM1.5G. The sphere is far smaller than the wavelength, and a value for a range is a mean over photon energy. The dip is the lowest clear local minimum from 390 to 750 nm, and its place is only rough.", "These are the figures of the magnetic order that is given, and can change much with that order. The plasma energy and colour can be far off if the moments are false.", "The lowest plasmon is taken as the first energy at which ε₁ rises through zero with an ε₂ under 2, or under 5 if that zero is sharp. The strongest peak of energy loss can lie far higher. Over 8 eV ε₁ often grazes zero, so the plasmon can be many eV wide, and another zero could have counted. Its energy hasn't been tested against measurement.", "The remaining notes are on the crystal's structure and ground state.", "The magnetic orders were compared without spin–orbit coupling, which is strong on Ru, and can change which is lowest."], "caution": "The crystal's structure or ground state is in some doubt; see the notes after the results.", "structure": {"cell": {"a": 3.165, "c": 9.531}, "sites": [["Sc", "1a", 0, 0, 0], ["Ta", "2g", 0, 0, 0.3335], ["Ru", "1d", 0.5, 0.5, 0.5], ["Ru", "2h", 0.5, 0.5, 0.1762]], "relaxed_in": "r²SCAN", "starting_structure": "a calculated one from the Alexandria database"}, "values": {"unscreened_plasma_energy_of_free_electrons_eV": 3.91, "least_unscreened_plasma_energy_over_polarisations_eV": 2.4, "polarisation_of_plasmon_and_onset": "across c", "lowest_plasmon_eV": 15.66, "interband_onset_eV": null, "reflectance_percent": {"450 nm": 52, "550 nm": 52, "633 nm": 50, "650 nm": 50}, "permittivity_at_633_nm": {"ε1": 13, "ε2": 22}, "dip_in_reflectance": {"wavelength_nm": 700, "reflectance_percent": 49}, "interband_ε2": {"0.5 eV": 55, "0.75 eV": 42, "1 eV": 31, "1.25 eV": 26, "1.5 eV": 22, "2 eV": 22, "3 eV": 23, "5 eV": 16}, "colour_CIELAB": {"L*": 77, "a*": -1, "b*": -1, "C*": 1}, "sunlight_absorbed_by_an_opaque_piece_percent": 45, "daylight_through_a_10_nm_film_percent": 18, "width_of_hyperbolic_range_eV": 0.0, "absorption_of_a_small_sphere_in_water_um2_per_um3": {"400 to 700 nm": 8.6, "700 to 1350 nm": 4.9}, "mean_interband_ε2_from_800_to_2500_nm": 34}, "ground_state": {"method": "r²SCAN", "program": "dft", "energy_above_hull_meV_per_atom": 26, "magnetic_order": "ferromagnetic", "kind_of_order_is_decided_in_this_method": false}, "notes_on_the_results": {"notes": ["The free electrons' plasma energy is 3.91 eV (4.5 across c and 2.4 along c). The plasmon is given for light polarised across c, where the crystal conducts best. That polarisation's ε₁ first rises through zero at 0.97 eV, but with an ε₂ of 27 that is too damped to count as a plasmon. The lowest zero that is sharp, or has little loss, is the plasmon at 15.66 eV.", "For light polarised across c, the ε₂ of the transitions between bands is already over 1 at 0.3 eV, the lowest energy that is looked at, so no onset is given. A clear window, in which it stays under 1 just above the plasmon, is looked for only where the plasmon lies under 5 eV.", "At 633 nm, depending on the polarisation, it reflects 50% across c and 52% along c, a contrast of 2 points.", "The absorption of a small sphere of it in water has no strong, clear peak between 0.5 and 5 eV, but rises to 33 μm² per μm³ by 5 eV. The sphere's plasmon needs ε₁ near −3.5 and a small ε₂.", "From 0.3 eV, the lowest energy that is looked at, to 0.97 eV, ε₁ is negative for one polarisation and positive for another, and that is the widest of several such stretches. But to count as hyperbolic it has to be larger in size than ε₂ in both, and no such range is 0.05 eV wide. Within that stretch it comes nearest at 0.44 eV, where ε is −75 + 75i across c and 39 + 75i along c.", "The remaining notes are on the crystal's structure and ground state.", "The magnetic order is undecided, since the lowest states are too close to rank with confidence. DFT often gives a metal weak moments that the real one lacks, so this one's may not be real."]}, "run_times": {"this_property": ["r²SCAN single point with independent-particle optics (6 atoms, 968 k-points, 484-point k-mesh for the optics, 104 bands, k·p interpolation between the k-points, spin-polarised): 1.8 min on 4 vCPUs (AMD EPYC)."]}}